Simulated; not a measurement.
{"title": "On α-AlF₃(01-12) at its fivefold site, one Al atom takes 2 NMe₂ in exchange for the surface's halide", "sort": "ligand exchange", "process": "A model of a step in thermal atomic layer etching. Materials and reagents are varied systematically, so this pair needn't be a known or workable etch.", "surface": "α-AlF₃(01-12) at its fivefold site. The reacting atom is one of the top Al atoms, chosen for its low coordination. It starts with 5 F as neighbours, of which no F is terminal.", "notation": "Each energy is that of its equation's right side less the left, so it's negative where energy is released. What isn't in square brackets is a gas. NMe₂ is dimethylamide.", "series": [{"series": "On fluorides and fluorinated surfaces, a metal atom takes 2 NMe₂ in exchange for the surface's halide", "what_changes": "the surface", "here": "α-AlF₃(01-12) at its fivefold site"}, {"series": "On surfaces of AlF₃, a metal atom takes 2 NMe₂ in exchange for the surface's halide", "what_changes": "the face or the site", "here": "α-AlF₃(01-12) at its fivefold site"}, {"series": "On the fivefold site of the (01-12) face of a trifluoride of corner-sharing octahedra, a metal atom takes 2 NMe₂ in exchange for the surface's halide", "what_changes": "the compound", "here": "AlF₃"}, {"series": "On α-AlF₃(01-12) at its fivefold site, one Al atom takes 2 of an anionic ligand in exchange for the surface's halide", "what_changes": "the ligand", "here": "NMe₂"}, {"series": "On α-AlF₃(01-12) at its fivefold site, one Al atom takes one NMe₂ after another", "what_changes": "their number", "here": 2}], "method": {"slab": "The slab was cut from the crystal, at r²SCAN+rVV10's lattice, as a stoichiometric and nonpolar one whose ending the learned potential PET-MAD chose. Both its sides were relaxed in r²SCAN+rVV10 before its lowest atoms were held. For this record DFT relaxed all but the 56 held atoms of the slab's 192 (Al₄₈F₁₄₄), in a periodic cell of 13.87 by 13.87 Å at 88° (1.92 nm²) that is 30 Å high.", "dft": "Plane-wave PAW DFT in our DFT code, with a cutoff of 570 eV (around which the plane waves fade out), the Γ point alone, Gaussian smearing of 0.02 eV and a dipole correction. Each gas is one molecule in a box, at the same cutoff. Structures were converged on r²SCAN+rVV10's own forces, to 0.03 eV/Å unless a doubt says otherwise, by our optimiser, in which a learned potential only chooses the next point. Each energy is then a single point with a search for lower electronic states, magnetic ones included. The values in HSE06-D3(BJ), rev-vdW-DF2, RPBE and ωB97M-V are such single points on r²SCAN+rVV10's structures, and not those methods' own minima or saddles. RPBE has no dispersion term, so can put a state that dispersion binds, as it does a large adsorbed molecule, far too high.", "search": "Each changed surface was searched with the potential PET-MAD-S 1.6, learned from r²SCAN without spin, with D3(BJ) added, in 144 to 576 relaxations from random starts, short hot dynamics, ligands placed anew and hops of anions. Only forms in which every ligand is whole and bonded to the reacting atom, and no other metal atom has moved by over 1.6 Å, were counted. Those counts include a deeper search, from new starts and with more moves of anions, for the surface with 2 NMe₂ on its Al atom and 2 F fewer and the surface without its Al atom and 3 F. The vacancy was also searched without the limit on moves. More starts were then made from these states' forms and their relatives' (with other ligands, or more or fewer, on this slab or a like one), and most were first relaxed and ranked with a second learned potential. Such a start led DFT to the given form of [the surface with 2 NMe₂ on its Al atom and 2 F fewer] and [the surface without its Al atom and 3 F, with its other metal atoms free to change sites]. This record's counts and times leave out that ranking, and the starts that weren't kept. Molecules' shapes and spins were searched with the learned potential OrbMol-v2. DFT relaxed the lowest one or few of each, and its own lowest is given. A lower form may exist.", "crystal": "The bulk crystal is AlF₃ in the space group R-3c, relaxed in r²SCAN+rVV10, with a 5×5×5 mesh of k-points."}, "known_errors": ["This sort missed our check against the temperatures at which chlorosilanes and TiCl₄ begin to etch fluoride powders, which tests only an order. Over 17 cases, the energy of an atom's whole removal from one flat face in r²SCAN+rVV10 put 28 of 38 like pairs (74%) in the measured order, where the mark was 75% and chance gives 50%. Those cases rest on seven slabs, and no other ligand or sort of surface was tested.", "A search with twice the effort and another seed led DFT to a form of one of the changed surfaces over 0.1 eV lower in 11 of 46 repeated cases (by up to 1.33 eV). Those repeats were made without any deeper search. On halides, slabs with 1.5 to 2.1 times the atoms changed 12 cases' energies by 0.076 eV on average (2.1% of their mean size), and by at most 0.22. VASP, on the same structures and where it found the same total moments, changed 26 cases' energies by 0.035 eV on average (1.3% of their mean size), and by at most 0.18. A finer k-mesh changed 24 cases' energies by 0.007 eV on average (0.2% of their mean size), and by at most 0.08.", "With two or more ligands on the atom, one search alone can miss a far lower form. ", "Molecules and crystals passed our check of the changes between like cases, against measured or tabulated enthalpies, which include the vibrations that these energies lack. r²SCAN+rVV10's mean errors, with their shares of the enthalpies' mean size, were 0.17 eV (5%) for 19 sublimations of halides, 0.10 eV (9%) for 13 gaseous dimers and adducts, 0.31 eV (33%) for 9 gas reactions that each exchange two to four F for Cl (half of it from InF₃ alone) and 0.33 eV (35%) for 4 reactions that form gaseous acetylacetonates. In the first two groups its values mostly lie above the enthalpies. On r²SCAN+rVV10's structures the four shares were 4, 8, 50 and 52% in HSE06-D3(BJ); 11, 10, 39 and 46% in rev-vdW-DF2; 43, 42, 41 and 53% in RPBE; 4, 5, 35 and 24% in ωB97M-V.", "Energies are electronic ones, extrapolated to no smearing, with no zero-point, thermal or entropy terms and no spin–orbit coupling. They hold for this slab and coverage, and the slab's size wasn't varied for this case.", "These are differences between minima. No barrier was calculated, nor any decomposition of the ligands, and each gas is the one written molecule, though some would condense or form larger ones."], "values": [{"quantity": "energy to take up the last ligand from its acid", "definition": "[the surface with 1 NMe₂ on its Al atom and 1 F fewer] + HNMe₂ → [the surface with 2 NMe₂ on its Al atom and 2 F fewer] + HF", "eV": {"r²SCAN+rVV10": 1.61, "HSE06-D3(BJ)": 1.6, "rev-vdW-DF2": 1.58, "ωB97M-V": 1.52}}, {"quantity": "energy for the atom to leave with its ligands", "definition": "[the surface with 2 NMe₂ on its Al atom and 2 F fewer] → [the surface without its Al atom and 3 F] + AlF(NMe₂)₂", "eV": {"r²SCAN+rVV10": 4.88, "HSE06-D3(BJ)": 4.29, "rev-vdW-DF2": 3.92, "ωB97M-V": 4.77}}, {"quantity": "energy for the atom to leave as its plain halide", "definition": "[the starting surface] → [the surface without its Al atom and 3 F] + AlF₃", "eV": {"r²SCAN+rVV10": 5.7, "HSE06-D3(BJ)": 5.23, "rev-vdW-DF2": 4.76, "RPBE": 3.24, "ωB97M-V": 5.46}, "agreement": "The 4 methods with dispersion agree on the sign, and span 0.94 eV, or 16% of r²SCAN+rVV10's value. RPBE, without dispersion, has the same sign as r²SCAN+rVV10."}, {"quantity": "energy of the whole removal from this site", "definition": "[the starting surface] + 2 HNMe₂ → [the surface without its Al atom and 3 F] + AlF(NMe₂)₂ + 2 HF", "eV": {"r²SCAN+rVV10": 7.71, "HSE06-D3(BJ)": 7.11, "rev-vdW-DF2": 6.67, "RPBE": 5.34, "ωB97M-V": 7.42}, "agreement": "The 4 methods with dispersion agree on the sign, and span 1.04 eV, or 13% of r²SCAN+rVV10's value. RPBE, without dispersion, has the same sign as r²SCAN+rVV10."}, {"quantity": "energy of the vacancy's healing", "definition": "[the surface without its Al atom and 3 F] → [the surface without its Al atom and 3 F, with its other metal atoms free to change sites]", "eV": {"r²SCAN+rVV10": -0.71, "HSE06-D3(BJ)": -0.54, "rev-vdW-DF2": -0.72, "RPBE": -0.78, "ωB97M-V": -0.74}, "agreement": "The 4 methods with dispersion agree on the sign, and span 0.20 eV, or 28% of r²SCAN+rVV10's value. RPBE, without dispersion, has the same sign as r²SCAN+rVV10."}, {"quantity": "energy of the whole removal from the bulk crystal", "definition": "[one Al atom's share of the bulk crystal] + 2 HNMe₂ → AlF(NMe₂)₂ + 2 HF", "eV": {"r²SCAN+rVV10": 5.44, "HSE06-D3(BJ)": 5.02, "rev-vdW-DF2": 4.74, "RPBE": 3.92, "ωB97M-V": 5.21}, "agreement": "The 4 methods with dispersion agree on the sign, and span 0.70 eV, or 13% of r²SCAN+rVV10's value. RPBE, without dispersion, has the same sign as r²SCAN+rVV10."}, {"quantity": "dimerisation energy of the product", "definition": "2 AlF(NMe₂)₂ → (AlF(NMe₂)₂)₂", "eV": {"r²SCAN+rVV10": -2.74, "HSE06-D3(BJ)": -2.65, "rev-vdW-DF2": -2.45, "RPBE": -1.69, "ωB97M-V": -2.69}, "agreement": "The 4 methods with dispersion agree on the sign, and span 0.29 eV, or 11% of r²SCAN+rVV10's value. RPBE, without dispersion, has the same sign as r²SCAN+rVV10."}, {"quantity": "energy to take up the last ligand from another reagent", "definition": "[the surface with 1 NMe₂ on its Al atom and 1 F fewer] + Ga(NMe₂)₃ → [the surface with 2 NMe₂ on its Al atom and 2 F fewer] + GaF(NMe₂)₂", "eV": {"r²SCAN+rVV10": 0.87, "HSE06-D3(BJ)": 0.92, "rev-vdW-DF2": 0.89, "ωB97M-V": 0.82}}, {"quantity": "energy of the whole removal from this site by that reagent", "definition": "[the starting surface] + 2 Ga(NMe₂)₃ → [the surface without its Al atom and 3 F] + AlF(NMe₂)₂ + 2 GaF(NMe₂)₂", "eV": {"r²SCAN+rVV10": 6.24, "HSE06-D3(BJ)": 5.75, "rev-vdW-DF2": 5.28, "RPBE": 3.52, "ωB97M-V": 6.02}, "agreement": "The 4 methods with dispersion agree on the sign, and span 0.96 eV, or 15% of r²SCAN+rVV10's value. RPBE, without dispersion, has the same sign as r²SCAN+rVV10."}], "notes": ["In the search for the surface with 1 NMe₂ on its Al atom and 1 F fewer, the learned potential met a form 0.56 eV below its own lowest, in which a ligand was no longer bonded to the reacting atom, and which DFT didn't calculate. That form was passed over, so the state may be metastable.", "In the search for the surface with 2 NMe₂ on its Al atom and 2 F fewer, the learned potential met a form 1.97 eV below the given one, in which a ligand broke up or bonded to another atom than a metal's, and which DFT didn't calculate. That form was passed over, so the state may be metastable.", "The energies of leaving and removal are to the vacancy at the atom's own site. Adding the energy of healing gives them once its neighbours have moved."], "states": {"about": "All of these are r²SCAN+rVV10's, unless a key names another method. An atom's number is its place in the cell, and a bonded neighbour is any atom within about 1.3 times the sum of the covalent radii. A slab's gap and edges are those of the whole thin slab at its k-points, surface states and underside included, so they aren't the material's own. Where a molecule has no bound empty level, its LUMO is a state of its box. The dipole is the whole cell's, and is positive where its positive end is on top. Numbers differ from state to state. Positions are those of the reacting atom, its ligands and their bonded neighbours, or of the atoms around a vacancy, with the vacuum along +z.", "each": [{"state": "the starting surface", "formula": "Al₄₈F₁₄₄", "bonded_neighbours_Å": {"Al16": "F102 1.73, F103 1.75, F101 1.76, F100 1.76, F104 1.76"}, "bonds_that_tie_it_to_the_surface_Å": {"Al16": [1.73, 1.75, 1.76, 1.76, 1.76]}, "bader_charges_e": {"Al16": 2.66}, "gap_eV": {"r²SCAN+rVV10": 6.76, "HSE06-D3(BJ)": 8.2}, "band_edges_from_the_vacuum_eV": {"r²SCAN+rVV10": {"highest_filled": -10.18, "lowest_empty": -3.42}, "HSE06-D3(BJ)": {"highest_filled": -11.37, "lowest_empty": -3.17}}, "dipole_e_Å": 0.0, "positions_Å": "Al16 10.92 3.88 14.53; F100 12.66 4.09 14.42; F101 10.80 5.52 15.13; F102 10.51 4.20 12.88; F103 9.29 3.56 15.10; F104 11.20 2.14 14.41"}, {"state": "the surface with 1 NMe₂ on its Al atom and 1 F fewer", "formula": "Al₄₈C₂H₆NF₁₄₃", "other_starts_relaxed_by_dft_lie_higher_by_eV": [0.52, 1.16], "bonded_neighbours_Å": {"Al16": "F100 1.79, F103 1.82, F182 1.84, F102 1.84, F101 1.87, N192 2.13"}, "bonds_that_tie_it_to_the_surface_Å": {"Al16": [1.79, 1.82, 1.84, 1.84, 1.87]}, "ligands'_bonds_to_metal_atoms_Å": ["NMe₂: N192–Al16 2.13, N192–Al45 2.03"], "rise_from_its_starting_place_Å": 0.2, "bader_charges_e": {"Al16": 2.63, "N192": -1.49, "sum over the ligands": -0.74}, "gap_eV": {"r²SCAN+rVV10": 5.08, "HSE06-D3(BJ)": 6.05}, "dipole_e_Å": 0.75}, {"state": "the surface with 2 NMe₂ on its Al atom and 2 F fewer", "formula": "Al₄₈C₄H₁₂N₂F₁₄₂", "other_starts_relaxed_by_dft_lie_higher_by_eV": [0.18, 0.19, 0.82, 0.82, 0.98], "bonded_neighbours_Å": {"Al16": "F102 1.79, F100 1.83, F103 1.86, F101 1.93, N191 2.03, N200 2.28"}, "bonds_that_tie_it_to_the_surface_Å": {"Al16": [1.79, 1.83, 1.86, 1.93]}, "ligands'_bonds_to_metal_atoms_Å": ["NMe₂: N191–Al15 2.06, N191–Al16 2.03", "NMe₂: N200–Al16 2.28, N200–Al18 1.99"], "rise_from_its_starting_place_Å": 0.36, "bader_charges_e": {"Al16": 2.59, "N191": -1.49, "N200": -1.45, "sum over the ligands": -1.52}, "gap_eV": {"r²SCAN+rVV10": 4.77, "HSE06-D3(BJ)": 5.73}, "band_edges_from_the_vacuum_eV": {"r²SCAN+rVV10": {"highest_filled": -7.3, "lowest_empty": -2.53}, "HSE06-D3(BJ)": {"highest_filled": -7.99, "lowest_empty": -2.26}}, "dipole_e_Å": 1.02}, {"state": "HNMe₂", "formula": "C₂H₇N", "bonded_neighbours_Å": {"H1": "N2 1.01"}, "bader_charges_e": {"H1": 0.34, "N2": -1.03}}, {"state": "HF", "formula": "HF", "bonded_neighbours_Å": {"H1": "F2 0.92"}, "bader_charges_e": {"H1": 0.72, "F2": -0.72}}, {"state": "the surface without its Al atom and 3 F", "formula": "Al₄₇F₁₄₁", "other_starts_relaxed_by_dft_lie_higher_by_eV": [0.11, 0.18, 0.31], "bonded_neighbours_Å": {"F100": "Al14 1.70", "F101": "Al17 1.64", "Al35": "F176 1.64, F146 1.74, F91 1.78, F103 1.85, F141 1.87", "Al15": "F174 1.64, F98 1.77, F97 1.80, F99 1.82, F137 1.84", "Al17": "F101 1.64, F60 1.76, F114 1.81, F64 1.83, F102 1.83", "Al44": "F179 1.64, F171 1.72, F166 1.77, F167 1.85, F172 1.88", "F99": "Al43 1.78, Al15 1.82", "Al43": "F170 1.73, F168 1.75, F172 1.76, F169 1.77, F99 1.78"}, "gap_eV": {"r²SCAN+rVV10": 6.02, "HSE06-D3(BJ)": 7.42}, "dipole_e_Å": 0.46, "positions_Å": "Al15 11.12 7.30 14.75; Al17 10.87 0.34 14.80; Al35 7.53 3.87 14.70; Al43 14.56 7.33 14.50; Al44 14.53 3.80 14.86; F99 12.89 7.02 15.03; F100 10.51 4.28 12.85; F101 11.01 1.89 15.33"}, {"state": "AlF(NMe₂)₂", "formula": "AlC₄H₁₂N₂F", "bonded_neighbours_Å": {"Al1": "F2 1.65, N3 1.76, N12 1.76"}, "bader_charges_e": {"Al1": 2.5, "F2": -0.89, "N3": -1.53, "N12": -1.53}, "homo_lumo_gap_eV": {"r²SCAN+rVV10": 4.43, "HSE06-D3(BJ)": 5.03}, "positions_Å": "Al1 8.96 8.54 8.85; F2 7.75 7.78 9.67; N3 8.49 9.85 7.76; C4 9.37 10.85 7.19; C5 7.11 10.04 7.35; H6 9.02 11.86 7.44; H7 9.41 10.78 6.10; H8 10.39 10.75 7.58; H9 6.75 11.03 7.64; H10 6.47 9.29 7.81; H11 7.01 9.95 6.26; N12 10.61 7.98 9.15; C13 10.92 7.12 10.28; C14 11.77 8.26 8.35; H15 10.03 6.89 10.86; H16 11.65 7.59 10.95; H17 11.35 6.16 9.94; H18 12.25 7.33 8.01; H19 12.53 8.83 8.91; H20 11.51 8.83 7.46"}, {"state": "AlF₃", "formula": "AlF₃", "bonded_neighbours_Å": {"Al1": "F4 1.63, F3 1.63, F2 1.63"}, "bader_charges_e": {"Al1": 2.6, "F4": -0.87}}, {"state": "the surface without its Al atom and 3 F, with its other metal atoms free to change sites", "formula": "Al₄₇F₁₄₁", "other_starts_relaxed_by_dft_lie_higher_by_eV": [0.34, 0.46, 0.76, 0.89], "bonded_neighbours_Å": {"Al44": "F101 1.77, F100 1.78, F99 1.81, F91 1.90, F102 1.93, F142 1.97", "F102": "Al17 1.89, Al44 1.93", "F99": "Al44 1.81, Al15 1.90", "F100": "Al44 1.78, Al14 1.80", "F101": "Al44 1.77, Al35 1.84", "Al35": "F177 1.63, F175 1.81, F104 1.82, F178 1.83, F101 1.84", "Al16": "F136 1.76, F149 1.78, F105 1.80, F178 1.82, F104 1.82, F103 1.83", "Al33": "F171 1.63, F148 1.77, F147 1.80, F172 1.81, F166 1.89"}, "gap_eV": {"r²SCAN+rVV10": 6.68, "HSE06-D3(BJ)": 8.1}, "dipole_e_Å": 0.27}, {"state": "(AlF(NMe₂)₂)₂", "formula": "Al₂C₈H₂₄N₄F₂", "other_starts_relaxed_by_dft_lie_higher_by_eV": [0.06], "bonded_neighbours_Å": {"Al1": "F2 1.67, N3 1.78, N23 1.94, N12 1.94", "Al21": "F22 1.67, N32 1.78, N12 1.95, N23 1.95"}, "bader_charges_e": {"Al1": 2.53, "Al21": 2.53, "F22": -0.89}}, {"state": "Ga(NMe₂)₃", "formula": "GaC₆H₁₈N₃", "bonded_neighbours_Å": {"Ga1": "N11 1.81, N20 1.81, N2 1.81"}, "bader_charges_e": {"Ga1": 1.65, "N20": -1.27}}, {"state": "GaF(NMe₂)₂", "formula": "GaC₄H₁₂N₂F", "bonded_neighbours_Å": {"Ga1": "F2 1.76, N3 1.79, N12 1.79"}, "bader_charges_e": {"Ga1": 1.75, "F2": -0.75, "N12": -1.28}}]}, "run_times": ["r²SCAN+rVV10 relaxation in our DFT code, with the learned potential PET-MAD choosing the steps, 19 runs (188 to 208 atoms): 57 to 554 s each on 16 vCPUs (AMD EPYC, AMD EPYC 9755, Intel Xeon, Intel Xeon 6975P-C).", "r²SCAN+rVV10 single point in our DFT code, with a search for lower electronic states, 19 runs (188 to 208 atoms): 75 to 738 s each on 16 vCPUs (AMD EPYC, AMD EPYC 9755, Intel Xeon, Intel Xeon 6975P-C).", "search for low forms with the learned potential PET-MAD and D3(BJ), 5 runs (188 to 208 atoms): 2,092 to 7,490 s each on 16 vCPUs (AMD EPYC, Intel Xeon).", "search for low forms with the learned potential PET-MAD and D3(BJ), 3 runs (188 to 192 atoms): 2,976 to 3,801 s each on 32 vCPUs (AMD EPYC).", "rev-vdW-DF2 single point in our DFT code, with a search for lower electronic states, 5 runs (188 to 208 atoms): 57 to 201 s each on 16 vCPUs (AMD EPYC, AMD EPYC 9755).", "RPBE single point in our DFT code, with a search for lower electronic states, 5 runs (188 to 208 atoms): 40 to 127 s each on 16 vCPUs (AMD EPYC, AMD EPYC 9755, Intel Xeon).", "HSE06-D3(BJ) single point in our DFT code, with a search for lower electronic states, 2 runs (188 to 192 atoms): 16 to 24 s each on one H200.", "ωB97M-V single point in our DFT code, with a search for lower electronic states, 2 runs (188 to 192 atoms): 45 to 52 s each on one H200.", "HSE06-D3(BJ) single point in our DFT code, with a search for lower electronic states (200 atoms): 511 s on 16 vCPUs (AMD EPYC).", "a run of our DFT code that needed more memory, 2 runs (40 to 200 atoms): 242 to 679 s each on 16 vCPUs (AMD EPYC, AMD EPYC 9755).", "ωB97M-V single point in our DFT code, with a search for lower electronic states (200 atoms): 2,201 s on 32 vCPUs (AMD EPYC 9755).", "HSE06-D3(BJ) single point in our DFT code, with a search for lower electronic states, 2 runs (188 to 208 atoms): 29 to 32 s each on one H100.", "ωB97M-V single point in our DFT code, with a search for lower electronic states, 2 runs (188 to 208 atoms): 46 to 50 s each on one H100.", "search for a molecule's low forms with the learned potential OrbMol-v2, 7 runs (2 to 39 atoms): 16 to 147 s each on 8 vCPUs (AMD EPYC, Intel Xeon).", "r²SCAN+rVV10 relaxation of a molecule in our DFT code, with the learned potential OrbMol-v2 choosing the steps, 8 runs (2 to 40 atoms): 12 to 54 s each on 16 vCPUs (AMD EPYC).", "r²SCAN+rVV10 single point of a molecule in our DFT code, with a search for lower electronic states, 3 runs (2 to 10 atoms): 29 to 39 s each on 8 vCPUs (AMD EPYC).", "rev-vdW-DF2 single point of a molecule in our DFT code, with a search for lower electronic states, 4 runs (2 to 20 atoms): 18 to 30 s each on 8 vCPUs (AMD EPYC).", "RPBE single point of a molecule in our DFT code, with a search for lower electronic states, 4 runs (2 to 20 atoms): 9 to 17 s each on 8 vCPUs (AMD EPYC).", "HSE06-D3(BJ) single point of a molecule in our DFT code, with a search for lower electronic states, 3 runs (2 to 10 atoms): 19 to 29 s each on 8 vCPUs (AMD EPYC).", "ωB97M-V single point of a molecule in our DFT code, with a search for lower electronic states, 3 runs (2 to 10 atoms): 63 to 83 s each on 8 vCPUs (AMD EPYC).", "a run of our DFT code that needed more memory (20 atoms): 30 s on 8 vCPUs (AMD EPYC).", "r²SCAN+rVV10 single point of a molecule in our DFT code, with a search for lower electronic states, 5 runs (20 to 40 atoms): 36 to 97 s each on 16 vCPUs (AMD EPYC, Intel Xeon).", "HSE06-D3(BJ) single point of a molecule in our DFT code, with a search for lower electronic states (20 atoms): 99 s on 16 vCPUs (Intel Xeon).", "ωB97M-V single point of a molecule in our DFT code, with a search for lower electronic states, 3 runs (20 to 28 atoms): 17 to 29 s each on one H200.", "rev-vdW-DF2 single point of a molecule in our DFT code, with a search for lower electronic states, 3 runs (20 to 40 atoms): 24 to 41 s each on 16 vCPUs (AMD EPYC).", "RPBE single point of a molecule in our DFT code, with a search for lower electronic states, 3 runs (20 to 40 atoms): 15 to 30 s each on 16 vCPUs (AMD EPYC).", "HSE06-D3(BJ) single point of a molecule in our DFT code, with a search for lower electronic states, 3 runs (20 to 40 atoms): 13 to 17 s each on one H200.", "ωB97M-V single point of a molecule in our DFT code, with a search for lower electronic states (40 atoms): 254 s on 32 vCPUs (Intel Xeon).", "r²SCAN+rVV10 single point of the bulk crystal in our DFT code, with a search for lower electronic states (8 atoms): 4 s on 16 vCPUs (AMD EPYC).", "rev-vdW-DF2 single point of the bulk crystal in our DFT code, with a search for lower electronic states (8 atoms): 4 s on 16 vCPUs (AMD EPYC).", "RPBE single point of the bulk crystal in our DFT code, with a search for lower electronic states (8 atoms): 3 s on 16 vCPUs (AMD EPYC).", "HSE06-D3(BJ) single point of the bulk crystal in our DFT code, with a search for lower electronic states (8 atoms): 42 s on 16 vCPUs (AMD EPYC).", "ωB97M-V single point of the bulk crystal in our DFT code, with a search for lower electronic states (8 atoms): 23 s on one H200."]}